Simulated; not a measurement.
{"formula": "Zr2MnFe3", "space_group": "R-3m", "property": "plasma frequency and Fermi velocity", "method": {"name": "r²SCAN", "program": "The DFT code and BoltzTraP2 26.3.1", "known_error": "In our tests on 28 metals, its plasma frequencies missed the measured ones by 13% in the median and were mostly too high, most of all in the magnets Fe and FeSn, at 1.7 and 2.6 times the measured."}, "notes": ["BoltzTraP2 interpolated the bands from 580 irreducible k-points. The sums over the Fermi surface are at 300 K, without spin–orbit coupling. The plasma frequency is Drude's, unscreened. All electrons are taken to have one mean free path λ, which isn't calculated. Correlations that make electrons heavier are left out.", "These are the figures of the magnetic order that is given, and can change much with that order.", "The remaining notes are on the crystal's structure and ground state.", "r²SCAN puts the magnetic metals Cr, Fe and Co too low in energy beside many of their compounds, so one that has been made can seem unstable, most of all where that element is among its competing phases.", "r²SCAN can give a metal moments that are too large, or that the real one lacks, and can choose the wrong order."], "structure": {"cell": {"a": 5.002, "c": 12.563}, "sites": [["Zr", "6c", 0, 0, 0.3756], ["Mn", "3a", 0, 0, 0], ["Fe", "9d", 0.5, 0, 0.5]], "relaxed_in": "r²SCAN", "starting_structure": "a calculated one from the Materials Project"}, "values": {"plasma_frequency_eV": 3.05, "rms_fermi_velocity_1e5_m_per_s": 3.95, "resistivity_times_mean_free_path_1e-16_ohm_m2": 22.1, "lowest_plasma_frequency_eV": 2.93, "highest_plasma_frequency_eV": 3.11, "resistivity_times_mean_free_path_along_best_axis_1e-16_ohm_m2": 21.2, "resistivity_times_mean_free_path_along_worst_axis_1e-16_ohm_m2": 24.1, "spin_polarisation_of_current_percent": 36}, "ground_state": {"method": "r²SCAN", "program": "dft", "energy_above_hull_meV_per_atom": 5, "magnetic_order": "ferrimagnetic"}, "notes_on_the_results": {"notes": ["The plasma frequency is 3.11 eV in the ab plane and 2.93 along c, with a root mean square of 3.05.", "The resistivity times λ is 21.2 × 10⁻¹⁶ Ω m² in the ab plane and 24.1 along c, with a harmonic mean of 22.1.", "The mean plasma frequency is 2.52 eV for the majority spin and 1.72 eV for the minority spin, which add in squares. In these sums the two spins have 0.20 and 0.15 states per eV and atom, with root-mean-square velocities of 4.32 and 3.41 × 10⁵ m/s. With one relaxation time, the current's spin polarisation is 36%, in favour of the majority spin."]}, "run_times": {"this_property": ["r²SCAN single point with band energies, 5 runs (6 atoms, 1,024 k-points, spin-polarised): from 11 s (bands at 85 k-points) to 19 s (bands at 320 k-points) on 16 vCPUs (AMD EPYC), summing to 76 s.", "BoltzTraP2, band interpolation and Boltzmann transport, 3 runs (6 atoms, 11 bands): from 5 s (231 irreducible k-points) to 8 s (580 irreducible k-points) on 4 vCPUs (AMD EPYC), summing to 19 s.", "Together these used 22 vCPU-minutes."]}}